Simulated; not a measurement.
{"formula": "Rb2PbZnF6", "space_group": "Fm-3m", "property": "orbital make-up of the electronic states", "method": {"name": "r²SCAN, with Löwdin's projections of the states", "program": "our DFT code", "known_error": "In our tests on 61 crystals, our DFT code and VASP agreed within 0.05 eV on a centre and 1 point on a share nine times in ten, but another choice of orbitals often changes a share by 10 to 60% of itself, and typically moves a centre by 0.1 eV, or by 0.3 for an early metal's d and 0.7 for a metal's p."}, "notes": ["Our DFT code projects the states on free atoms' orbitals, made orthogonal by Löwdin's method, and our own script averages over energy, so counts and shares are approximate.", "A shell's centre is the mean energy of the middle 80% of its filled states, over all its element's atoms, and its marks are the means around their 10% and 90% points. Its count includes its share of the bonds, so a formally empty shell has one too.", "What a shell has below the lowest energy that is counted, as in the 2s bands of N, O and F, is left out, so its count can be short.", "In our tests against measurement (in arXiv:1505.05245 and arXiv:2007.11150), r²SCAN put the d states of Zn and Cd 1.6 to 3.2 eV too high.", "Energies are from the valence-band top, and states are counted down to −12 eV, or −17 for Rb 4p, Pb 6s and Zn 3d. A shell may have gaps between its marks, so its centre is a mean and needn't be a level. Weight in a distant band can pull a mark far out, and the centre too.", "The shares of the highest filled and the lowest empty state are means over any states that are degenerate with them. Those within 0.3 eV can differ, since a flatter band nearby can outweigh that state.", "The rest of the states lies in shells that aren't named, such as most elements' outer s, or in no orbital, as between the atoms. At the lowest empty state it is so large that the named shells are a poor description. Most metals' empty p shells aren't projected on, so their neighbours' counts and shares take in part of that weight.", "These states are calculated without spin–orbit coupling, which would split Pb 6p and Rb 4p.", "The remaining notes are on the crystal's structure and ground state.", "Without spin–orbit coupling, the gap in r²SCAN of a halide of Tl or Pb is typically about 10% too narrow.", "With spin–orbit coupling a gap in r²SCAN is usually too narrow, so it needn't be nearer the real one than the gap without."], "values": {"filled_shells": {"Rb 4p": {"electrons_per_atom": 6.0, "centre_eV": -9.54, "lower_mark_eV": -9.6, "upper_mark_eV": -9.4}, "Pb 6s": {"electrons_per_atom": 1.8, "centre_eV": -5.11, "lower_mark_eV": -7.6, "upper_mark_eV": -0.4}, "Pb 6p": {"electrons_per_atom": 0.7, "centre_eV": -4.29, "lower_mark_eV": -7.0, "upper_mark_eV": -2.3}, "Zn 3d": {"electrons_per_atom": 10.0, "centre_eV": -3.88, "lower_mark_eV": -5.3, "upper_mark_eV": -2.0}, "F 2p": {"electrons_per_atom": 5.7, "centre_eV": -3.33, "lower_mark_eV": -5.2, "upper_mark_eV": -2.3}}, "shares_within_0.3_eV_of_the_valence_band_top_percent": {"F 2p": 59, "Pb 6s": 25, "Zn 3d": 14, "the rest": 1}, "shares_within_0.3_eV_of_the_conduction_band_bottom_percent": {"Pb 6p": 55, "F 2p": 6, "Pb 6s": 1, "the rest": 38}, "shares_of_the_highest_filled_state_percent": {"F 2p": 59, "Pb 6s": 25, "Zn 3d": 15, "the rest": 1}, "shares_of_the_lowest_empty_state_percent": {"Pb 6p": 54, "F 2p": 4, "the rest": 41}}, "structure": {"cell": {"a": 8.863}, "sites": [["Rb", "8c", 0.25, 0.25, 0.25], ["Pb", "4a", 0, 0, 0], ["Zn", "4b", 0.5, 0.5, 0.5], ["F", "24e", 0.2711, 0, 0]], "relaxed_in": "r²SCAN", "starting_structure": "a calculated one from the Alexandria database"}, "ground_state": {"method": "r²SCAN", "program": "our DFT code", "energy_above_hull_meV_per_atom": 25, "magnetic_order": "none"}, "notes_on_the_results": {"notes": ["The highest energy at which Rb 4p holds most of the states is −9.39 eV, and the next band begins 1.45 eV above that."]}, "run_times": {"this_property": ["Our DFT code, r²SCAN single point with density of states (10 atoms, 5×5×5 k-mesh, 11×11×11 k-mesh for the density of states): 9 s on 16 vCPUs (Intel Xeon)."]}}